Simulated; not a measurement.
{"formula": "MgCo6As2P2", "space_group": "Amm2", "property": "relaxed structure and formation energy", "method": {"name": "r²SCAN", "program": "dft", "known_error": "On magnetic metals in our tests, it missed measured formation enthalpies by 0.08 eV per atom and volumes by 2% on average. Its competing phases and elements may have used any of our builds. Put on one zero, their energies agreed within 0.13 meV per atom in nine of ten, but about one magnetic run in fifty ended in another state."}, "notes": ["A learned potential took the relaxation's first steps, and DFT finished it. No distortion of lower symmetry was looked for, except any that an order of spins or orbitals brings, so the crystal may be unstable against one.", "The hull is built from a list of measured and predicted phases of these elements, in the same method. Most of those were relaxed by a learned potential and then loosely by DFT, which in a few left the potential's cell as it was.", "In our tests the cohesive energies of 22 transition metals missed by 0.4 eV per atom on average, and a compound carries its elements' errors in proportion.", "The states at the Fermi level are averaged over about 0.1 eV.", "A label such as Co1 counts that element's sites, in the structure's order.", "Our list of phases has no other structure of this formula, so none was compared.", "r²SCAN puts the magnetic metals Cr, Fe and Co too low in energy beside many of their compounds, so one that has been made can seem unstable, most of all where that element is among its competing phases. In our tests, the formation energies of CoSb, Co₂P, Zr₂Co, HfCo₂, FeGe, FeSi and Cr₃Si lay about 0.1 to 0.2 eV per atom above measured ones, but those of Pt's alloys with Cr or Fe (CrPt₃, FePt, FePt₃ and Fe₃Pt) lay about as far below.", "r²SCAN can give a metal moments that are too large, or that the real one lacks, and can choose the wrong order."], "structure": {"cell": {"a": 3.412, "b": 6.688, "c": 11.555}, "sites": [["Mg", "2a", 0, 0, 0], ["Co", "2a", 0, 0, 0.4688], ["Co", "2b", 0.5, 0, 0.8154], ["Co", "4d", 0, 0.2, 0.2833], ["Co", "4e", 0.5, 0.1992, 0.602], ["As", "2a", 0, 0, 0.6751], ["As", "2b", 0.5, 0, 0.1906], ["P", "4e", 0.5, 0.2223, 0.4155]], "relaxed_in": "r²SCAN", "before_relaxation": {"source": "a calculated one from the Open Quantum Materials Database", "space_group": "Amm2", "cell": {"a": 3.401, "b": 6.73, "c": 11.647}, "sites": [["Mg", "2a", 0, 0, 0], ["Co", "2a", 0, 0, 0.4665], ["Co", "2b", 0.5, 0, 0.8148], ["Co", "4d", 0, 0.2019, 0.2817], ["Co", "4e", 0.5, 0.201, 0.5993], ["As", "2a", 0, 0, 0.6732], ["As", "2b", 0.5, 0, 0.1919], ["P", "4e", 0.5, 0.2189, 0.4127]]}}, "values": {"formation_energy_eV_per_atom": -0.331, "energy_above_hull_meV_per_atom": 88, "cohesive_energy_eV_per_atom": 4.2, "band_gap_eV": 0.0, "states_at_fermi_level_per_eV_per_atom": 0.43, "unenhanced_sommerfeld_coefficient_mJ_per_K2_per_mol_of_atoms": 1.01, "density_g_per_cm3": 7.43, "volume_Å3_per_atom": 11.99, "magnetic_order": "ferromagnetic", "kind_of_order_is_decided_in_this_method": true, "net_moment_μB_per_formula_unit": 2.47, "dimensions_of_bonding": 3, "is_polar": true, "nearest_neighbours_Å": {"Co–P": 2.16, "Co–As": 2.26, "Mg–P": 2.7}, "neighbours": {"Mg": "4 P at 2.70 Å, 2 Co at 2.73 Å and 2 As at 2.79 Å [MgP₄As₂ trigonal prism]", "Co1": "4 P at 2.34 Å, 1 As at 2.38 Å and 6 Co (2 at 2.53 and 4 at 2.66 Å)", "Co2": "2 P at 2.19 Å, 2 As at 2.35 Å, 6 Co (4 at 2.66 and 2 at 2.80 Å) and 2 Mg at 2.73 Å [CoP₂As₂ tetrahedron, angles 93 to 116°]", "Co3": "2 P at 2.30 Å, 3 As (1 at 2.36 and 2 at 2.42 Å) and 6 Co at 2.53 to 2.78 Å", "Co4": "1 P at 2.16 Å, 3 As (1 at 2.26 and 2 at 2.32 Å) and 6 Co (3 at 2.66, 2 at 2.78 and 1 at 2.80 Å) [CoPAs₃ tetrahedron, angles 94 to 114°]", "As1": "9 Co at 2.32 to 2.38 Å", "As2": "6 Co (2 at 2.26 and 4 at 2.42 Å) and 2 Mg at 2.79 Å", "P": "6 Co at 2.16 to 2.34 Å and 2 Mg at 2.70 Å"}, "shortest_distances_of_other_pairs_Å": {"Mg–Mg": 3.41}, "lowest_mixture_of_other_formulas": [{"formula": "Co2P", "space_group": "Fm-3m", "share_of_atoms": 0.545, "formation_energy_eV_per_atom": -0.455, "structure_is_by_analogy": true}, {"formula": "CoAs2", "space_group": "P2_1/c", "share_of_atoms": 0.182, "formation_energy_eV_per_atom": -0.277, "structure_is_from": "the Materials Project"}, {"formula": "Mg3As2", "space_group": "Ia-3", "share_of_atoms": 0.151, "formation_energy_eV_per_atom": -0.794, "structure_is_from": "the Materials Project"}, {"formula": "Co", "share_of_atoms": 0.121}], "energy_above_that_mixture_meV_per_atom": 88}, "notes_on_the_results": {"notes": ["Through its 2 As and 4 P, Mg shares faces with 2 Mg, edges with 12 Co, and corners with 12 Co. Through its 1 to 3 As and 1 to 4 P, each Co shares edges with 2 Mg and 6 to 8 Co, and corners with 0 to 4 Mg and 12 to 14 Co (Co–P/As–Co 93 to 141°).", "The formation energy is relative to hcp Mg, ferromagnetic fcc Co (lower in r²SCAN than its usual form), black As (not its usual form) and black P (measured enthalpies usually start from red P or else from white P, which lies higher).", "The Co₂P in the mixture lies 50 meV per atom below a measured form, which is in space group Pnma (COD 9009202)."]}, "run_times": {"relaxation_and_ground_state": ["The learned potential PET-OMat, first guess at the structure, which DFT may not use (11 atoms): 11 s on 4 vCPUs (AMD EPYC).", "r²SCAN single point, 9 runs (11 atoms): from 22 s (240 k-points, light settings) to 79 s (240 k-points, spin-polarised, light settings) on 4 vCPUs (Intel Xeon), summing to 7.6 min.", "r²SCAN single point, 2 runs (11 atoms, spin-polarised): 24 s (240 k-points, light settings) and 48 s (660 k-points) on 16 vCPUs (Intel Xeon).", "r²SCAN relaxation, 2 runs (11 atoms, 324 k-points, 6 steps): 10 s and 20 s (spin-polarised) on 16 vCPUs (AMD EPYC).", "r²SCAN single point, with its SCF unconverged (11 atoms, 240 k-points, spin-polarised, light settings): 8.3 min on 4 vCPUs (Intel Xeon).", "r²SCAN single point (11 atoms, 240 k-points, spin-polarised, light settings): 63 s on 16 vCPUs (AMD EPYC).", "r²SCAN single point (11 atoms, 240 k-points, spin-polarised, light settings): 3.3 min on 4 vCPUs (Intel Xeon).", "r²SCAN single point with band energies (11 atoms, 660 k-points, bands at 278 k-points, spin-polarised): 31 s on 16 vCPUs (AMD EPYC).", "Together these used 2.2 vCPU-hours."]}}